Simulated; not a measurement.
{"formula": "Hf2RhAu", "space_group": "C2/m", "property": "electric field gradients and quadrupole couplings", "method": {"name": "r²SCAN", "program": "dft", "known_error": "These runs use's own PAW data, which differ from the ground state's."}, "notes": ["The gradients are for atoms at rest. Vzz is the tensor's principal value of largest size. A coupling is the size of eQVzz/h, for the isotope's tabulated quadrupole moment Q (Stone, IAEA, INDC(NDS)-0833, 2021). A site's number counts its element's sites in the structure's order.", "Spin–orbit coupling is left out, which can move the gradients at and beside Hf and Au. In our tests it moved some heavy elements' by next to nothing, and Bi's in Bi₂Se₃ by over half."], "caution": "Some of these results are doubtful; see the notes after them.", "values": {"sites": {"Hf1": {"Vzz_1e21_V_per_m2": -3.89, "asymmetry": 0.07, "isotope": "177Hf", "quadrupole_coupling_size_MHz": 317, "highest_NQR_line_MHz": 67.9}, "Hf2": {"Vzz_1e21_V_per_m2": 3.2, "asymmetry": 0.65, "isotope": "177Hf", "quadrupole_coupling_size_MHz": 261, "highest_NQR_line_MHz": 53.4}, "Rh": {"Vzz_1e21_V_per_m2": 10.4, "asymmetry": 0.58}, "Au": {"Vzz_1e21_V_per_m2": 32.1, "asymmetry": 0.38, "Vzz_axis": "along b", "isotope": "197Au", "quadrupole_coupling_size_MHz": 425, "highest_NQR_line_MHz": 218}}}, "structure": {"cell": {"a": 13.512, "b": 3.315, "c": 8.732, "beta": 129.78}, "sites": [["Hf", "4i", 0.1356, 0, 0.2469], ["Hf", "4i", 0.1489, 0, 0.7859], ["Rh", "4i", 0.4086, 0, 0.0355], ["Au", "4i", 0.4082, 0, 0.5334]], "relaxed_in": "r²SCAN", "starting_structure": "a guess, made by putting other elements into another crystal's structure, and relaxing or resizing it with learned potentials"}, "ground_state": {"method": "r²SCAN", "program": "dft", "energy_above_hull_meV_per_atom": 0, "magnetic_order": "none"}, "notes_on_the_results": {"notes": ["By Löwdin's projections in the DFT code, Au's d orbitals hold 9.48 electrons, and dxy + dx²−y² − (dxz + dyz)/2 − dz² is −0.05, with z along the axis of Vzz. These counts move charge from anions to cations, so they compare only between sites with like neighbours, and to about 0.03 electron. A positive imbalance makes Vzz more positive, but uneven p orbitals, which aren't counted, often outweigh it.", "The gradient at Au is less sure than the known error says. Those of linear gold(I) were 11 to 38% too small, and those of square-planar gold(III) up to 1.9 mm/s off, most of all where the measured one is near zero.", "At Hf1, Hf2 and Rh, a coarser mesh of k-points may change the gradient by up to a quarter, or by 0.04 × 10²¹ V/m² where it is small."]}, "run_times": {"this_property": ["r²SCAN single point with electric field gradients (8 atoms, 3,000 k-points): 59 s on 16 vCPUs (Intel Xeon).", "r²SCAN single point with electric field gradients on a coarser k-mesh as a check (8 atoms, 1,280 k-points): 55 s on 16 vCPUs (Intel Xeon).", "r²SCAN single point (8 atoms, 648 k-points): 27 s on 16 vCPUs (AMD EPYC).", "Together these used 38 vCPU-minutes."]}}